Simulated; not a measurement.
{"material": "BiClTe on HfNCl", "family": "stacked monolayers of unlike semiconductors", "design": {"first": "HfNCl", "second": "BiClTe"}, "what": "The band offsets of one monolayer on another. The barrier for an electron is the second sheet's conduction edge less the first's, and for a hole the first's valence edge less the second's. Where a sheet's two faces are of different elements, the one named last faces the other sheet. A polar sheet's free structure may be given either way up. No sheet's stability was tested. Structures are Cartesian, in Å.", "method": "The programs are VASP 6.6.1 (our patched build r9) and our DFT code, both without spin polarisation. Each free sheet is relaxed in r²SCAN+rVV10 in VASP, within its structure type, after a rough relaxation in PBEsol. Its band edges against the vacuum are from HSE06 in VASP, plus a shift by spin–orbit coupling. Its r²SCAN edges, which are given for comparison, are also VASP's, without the coupling. For HfNCl, the spin–orbit shift is from r²SCAN in VASP. For BiClTe, the spin–orbit shift is the difference between HSE06's bands with and without the coupling, in our DFT code. That sheet's bands are then interpolated onto a finer k-mesh, with the help of r²SCAN's bands with the coupling, also from our DFT code. The rise in the vacuum level across BiClTe is from HSE06 in VASP, plus what the coupling adds to it in our DFT code's HSE06. A slightly strained common cell gives the spacing, the binding and the dipole that joining makes, which is added to the offsets. The stack is relaxed in r²SCAN+rVV10 in VASP, with no dipole correction. Its binding and dipole are from single points in r²SCAN+rVV10 in our DFT code, with a dipole correction and without spin–orbit coupling. The common cell stands for a twisted or incommensurate stack, on which the spacing and binding depend. The sheets' mixing of states and screening of each other are left out, as are excitons, and an alloy is one ordered cell. The check against measurements used only VASP, with spin–orbit shifts from r²SCAN, so the steps in our DFT code are untested against measurement.", "check_against_measurements": {"summary": "No barrier for electrons was scored against a measurement in this family. Five between dichalcogenides of Mo, W or Pt were missed by 0.07 eV on average (Baranowski 2017, Li 2021, Catanzaro 2023, Zhao 2024, Zhang 2025). The one that was found for another sheet, from MoS₂ into BN, is converted from two measurements for holes that disagree (Xing 2020, Huberich 2026), and the calculation is 1.3 eV under their mean. The barrier for holes failed its check, mostly through doubtful measurements that it missed by up to 2.8 eV, as from WSe₂ into SnS₂ (Zribi 2019). It was 0.4 to 0.5 eV too small into BN from three dichalcogenides (Ulstrup 2019, Sushko 2020, Magorrian 2022), and 0.4 too large from MoSe₂ into PbI₂ (Xiao 2020). From WS₂ into GaS it is 0.97 eV, against 0.58 for stoichiometric GaS and 0.92 for a sulphur-poor film (Lu 2021). The least change below is a guess from those misses. No binding energy was checked.", "properties": {"barrier for electrons": {"bar": "unchecked", "least_change_taken_as_resolved": "0.6 eV"}}, "failed": {"barrier for holes": "an error in a change of 1.12 eV, against a bar of 0.35 and 1.07 for predicting no change, mostly through three doubtful measurements among nine"}}, "caution": "Some of these results are doubtful; see the notes after them.", "first": {"name": "HfNCl", "formula": "HfNCl", "structure_type": "like β-ZrNCl", "edges_against_the_facing_vacuum_eV": {"r2SCAN": {"valence": -6.909, "conduction": -4.247}, "HSE06": {"valence": -7.413, "conduction": -4.01}, "HSE06_with_spin_orbit_shift": {"valence": -7.421, "conduction": -4.048}}, "edges_in_this_cell's_zone": ["0.06 Å⁻¹ from Γ", "K"], "gap_eV": 3.373, "least_direct_gap_eV": 3.602, "vacuum_rise_from_far_to_facing_side_eV": -0.0, "before_relaxing": {"symbols": ["Cl", "Hf", "N", "N", "Hf", "Cl"], "cell": [[3.62, 0.0, 0.0], [-1.81, 3.135012, 0.0], [0.0, 0.0, 20.081532]], "positions": [[1.81, 1.045004, 7.0], [0.0, 0.0, 8.740766], [-0.0, 2.090008, 9.190766], [0.0, 0.0, 10.890766], [-0.0, 2.090008, 11.340766], [1.81, 1.045004, 13.081532]]}, "relaxed": {"symbols": ["Cl", "Hf", "N", "N", "Hf", "Cl"], "cell": [[3.563949, 0.0, 0.0], [-1.781974, 3.08647, 0.0], [0.0, 0.0, 20.210818]], "positions": [[1.781974, 1.028823, 7.0], [0.0, -0.0, 8.801975], [0.0, 2.057647, 9.250031], [0.0, -0.0, 10.960787], [0.0, 2.057647, 11.408844], [1.781974, 1.028823, 13.210818]]}}, "second": {"name": "BiClTe", "formula": "BiTeCl", "structure_type": "octahedra, like CdI₂", "edges_against_the_facing_vacuum_eV": {"r2SCAN": {"valence": -6.131, "conduction": -3.958}, "HSE06": {"valence": -6.347, "conduction": -3.876}, "HSE06_with_spin_orbit_shift": {"valence": -5.883, "conduction": -4.546}}, "edges_in_this_cell's_zone": ["Γ", "Γ"], "gap_eV": 1.337, "least_direct_gap_eV": 1.337, "vacuum_rise_from_far_to_facing_side_eV": -1.3, "before_relaxing": {"symbols": ["Cl", "Bi", "Te"], "cell": [[3.7752, 0.0, 0.0], [-1.8876, 3.269419, 0.0], [0.0, 0.0, 17.550974]], "positions": [[0.0, 2.179613, 7.0], [0.0, 0.0, 8.489593], [1.8876, 1.089806, 10.550974]]}, "relaxed": {"symbols": ["Cl", "Bi", "Te"], "cell": [[4.247868, 0.0, 0.0], [-2.123934, 3.678762, 0.0], [0.0, 0.0, 17.38931]], "positions": [[-0.0, 2.452508, 7.0], [-0.0, 0.0, 8.623537], [2.123934, 1.226254, 10.38931]]}}, "alignment": "type I, with both carriers lowest in BiClTe", "barriers_from_first_into_second_eV": {"electron": -0.425, "hole": -1.611}, "stack": {"principal_strains": [[0.0162, 0.0162], [-0.0155, -0.0155]], "spacing_A": 3.589, "rigid_binding_meV_per_A2": 11.16, "rise_of_second_sheet_by_the_dipole_eV": 0.073, "before_relaxing": {"symbols": ["Cl", "Hf", "N", "N", "Hf", "Cl", "Cl", "Hf", "N", "N", "Hf", "Cl", "Cl", "Hf", "N", "N", "Hf", "Cl", "Cl", "Hf", "N", "N", "Hf", "Cl", "Cl", "Bi", "Te", "Cl", "Bi", "Te", "Cl", "Bi", "Te"], "cell": [[7.243621, 0.0, 0.0], [-3.62181, 6.273159, 0.0], [0.0, 0.0, 27.029128]], "positions": [[1.810905, 1.045526, 7.0], [0.0, 0.0, 8.801975], [-0.0, 2.091053, 9.250031], [0.0, 0.0, 10.960787], [-0.0, 2.091053, 11.408844], [1.810905, 1.045526, 13.210818], [-0.0, 4.182106, 7.0], [-1.810905, 3.13658, 8.801975], [-1.810905, 5.227633, 9.250031], [-1.810905, 3.13658, 10.960787], [-1.810905, 5.227633, 11.408844], [-0.0, 4.182106, 13.210818], [5.432715, 1.045526, 7.0], [3.62181, 0.0, 8.801975], [3.62181, 2.091053, 9.250031], [3.62181, 0.0, 10.960787], [3.62181, 2.091053, 11.408844], [5.432715, 1.045526, 13.210818], [3.62181, 4.182106, 7.0], [1.810906, 3.13658, 8.801975], [1.810905, 5.227633, 9.250031], [1.810906, 3.13658, 10.960787], [1.810905, 5.227633, 11.408844], [3.62181, 4.182106, 13.210818], [2.72454, 0.17, 20.029128], [3.931811, 2.261053, 18.405591], [1.51727, 2.261053, 16.639818], [-0.89727, 2.261053, 20.029128], [0.310001, 4.352106, 18.405591], [-2.10454, 4.352106, 16.639818], [2.724541, 4.352106, 20.029128], [0.31, 0.17, 18.405591], [5.13908, 0.17, 16.639818]]}, "relaxed": {"symbols": ["Cl", "Hf", "N", "N", "Hf", "Cl", "Cl", "Hf", "N", "N", "Hf", "Cl", "Cl", "Hf", "N", "N", "Hf", "Cl", "Cl", "Hf", "N", "N", "Hf", "Cl", "Cl", "Bi", "Te", "Cl", "Bi", "Te", "Cl", "Bi", "Te"], "cell": [[7.243621, 0.0, 0.0], [-3.62181, 6.273159, 0.0], [0.0, 0.0, 27.168729]], "positions": [[1.810901, 1.045757, 7.000012], [9.5e-05, -0.000134, 8.776823], [-0.000328, 2.091092, 9.20724], [5.3e-05, -0.000617, 10.910491], [-0.000458, 2.091221, 11.338269], [1.812882, 1.035792, 13.119485], [-2.5e-05, 4.182143, 7.000029], [-1.810822, 3.137178, 8.776756], [-1.810779, 5.228139, 9.207113], [-1.810891, 3.138557, 10.9107], [-1.810727, 5.228102, 11.339576], [0.001847, 4.182824, 13.132634], [5.43264, 1.045529, 7.000034], [3.621808, -0.00025, 8.776781], [3.621897, 2.091165, 9.207305], [3.622278, -0.000759, 10.910661], [3.62191, 2.091258, 11.33761], [5.436635, 1.054716, 13.110728], [3.621858, 4.182129, 7.0], [1.810728, 3.136685, 8.776765], [1.811013, 5.227275, 9.207236], [1.810333, 3.136257, 10.911203], [1.811047, 5.227068, 11.338914], [3.61432, 4.181899, 13.126512], [2.723027, 0.173014, 20.168101], [3.931501, 2.261638, 18.510689], [1.515274, 2.268068, 16.709867], [-0.899222, 2.256148, 20.168729], [0.309826, 4.351968, 18.511369], [-2.099978, 4.352735, 16.707144], [2.727654, 4.352371, 20.168227], [0.310646, 0.169967, 18.510642], [5.136593, 0.162133, 16.715722]]}}, "notes_on_the_results": {"warnings": ["One barrier is too near zero for this method to settle the type of alignment.", "HfNCl isn't polar when free, but distorts in the stack. By our DFT code's single point on that sheet alone, the vacuum level then rises by 0.05 eV across it (3% of the smaller gap), from the first sheet's side to the second's. The dipole and the barriers leave that step out. It may be an artefact of relaxing a polar stack with no dipole correction."]}, "run_times": ["HSE06 bands of a free sheet in our DFT code, on 12×12 k-points (3 atoms): 20 s on 16 vCPUs (Intel Xeon).", "HSE06 bands of a free sheet with spin–orbit coupling in our DFT code, on 12×12 k-points (3 atoms): 348 s on 16 vCPUs (Intel Xeon).", "r²SCAN bands of a free sheet with spin–orbit coupling in our DFT code, on 24×24 k-points (3 atoms): 67 s on 16 vCPUs (AMD EPYC).", "single point in r²SCAN+rVV10, in our DFT code, 3 runs (9 to 33 atoms): 14 to 22 s each on 8 vCPUs (AMD EPYC)."]}